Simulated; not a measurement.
{"formula": "Sc2AuZn16", "space_group": "R3m", "property": "electric field gradients and quadrupole couplings", "method": {"name": "r²SCAN", "program": "dft", "known_error": "These runs use's own PAW data, which differ from the ground state's."}, "notes": ["The gradients are for atoms at rest. Vzz is the tensor's principal value of largest size. A coupling is the size of eQVzz/h, for the isotope's tabulated quadrupole moment Q (Stone, IAEA, INDC(NDS)-0833, 2021). A site's number counts its element's sites in the structure's order.", "Spin–orbit coupling is left out, which can move the gradients at and beside Au. In our tests it moved some heavy elements' by next to nothing, and Bi's in Bi₂Se₃ by over half."], "caution": "Some of these results are doubtful; see the notes after them.", "structure": {"cell": {"a": 8.767, "c": 12.89}, "sites": [["Sc", "3a", 0, 0, 0], ["Sc", "3a", 0, 0, 0.33], ["Au", "3a", 0, 0, 0.5631], ["Zn", "3a", 0, 0, 0.7701], ["Zn", "9b", 0.1607, 0.8393, 0.1515], ["Zn", "9b", 0.1687, 0.8313, 0.4993], ["Zn", "9b", 0.1723, 0.8277, 0.8469], ["Zn", "18c", 0.0312, 0.3639, 0.3323]], "relaxed_in": "r²SCAN", "starting_structure": "a calculated one from the Alexandria database"}, "values": {"sites": {"Sc1": {"Vzz_1e21_V_per_m2": 0.06, "asymmetry": 0.0, "isotope": "45Sc", "quadrupole_coupling_size_MHz": 0.294, "highest_NQR_line_MHz": 0.063}, "Sc2": {"Vzz_1e21_V_per_m2": -0.32, "asymmetry": 0.0, "isotope": "45Sc", "quadrupole_coupling_size_MHz": 1.7, "highest_NQR_line_MHz": 0.364}, "Au": {"Vzz_1e21_V_per_m2": -4.84, "asymmetry": 0.0, "Vzz_axis": "along c (towards a neighbouring Zn)", "isotope": "197Au", "quadrupole_coupling_size_MHz": 64.1, "highest_NQR_line_MHz": 32.0}, "Zn1": {"Vzz_1e21_V_per_m2": -2.76, "asymmetry": 0.0, "isotope": "67Zn", "quadrupole_coupling_size_MHz": 8.14, "highest_NQR_line_MHz": 2.44}, "Zn2": {"Vzz_1e21_V_per_m2": 1.41, "asymmetry": 0.99, "isotope": "67Zn", "quadrupole_coupling_size_MHz": 4.17, "highest_NQR_line_MHz": 1.11}, "Zn3": {"Vzz_1e21_V_per_m2": -0.84, "asymmetry": 0.89, "isotope": "67Zn", "quadrupole_coupling_size_MHz": 2.47, "highest_NQR_line_MHz": 0.666}, "Zn4": {"Vzz_1e21_V_per_m2": -2.15, "asymmetry": 0.43, "isotope": "67Zn", "quadrupole_coupling_size_MHz": 6.33, "highest_NQR_line_MHz": 1.83}, "Zn5": {"Vzz_1e21_V_per_m2": 2.86, "asymmetry": 0.93, "isotope": "67Zn", "quadrupole_coupling_size_MHz": 8.45, "highest_NQR_line_MHz": 2.26}}}, "ground_state": {"method": "r²SCAN", "program": "dft", "energy_above_hull_meV_per_atom": 2, "magnetic_order": "none"}, "notes_on_the_results": {"notes": ["At Au, a coarser mesh of k-points changes the gradient by 6%.", "By Löwdin's projections in the DFT code, Au's d orbitals hold 9.76 electrons, and dxy + dx²−y² − (dxz + dyz)/2 − dz² is +0.01, with z along the axis of Vzz. These counts move charge from anions to cations, so they compare only between sites with like neighbours, and to about 0.03 electron. A positive imbalance makes Vzz more positive, but uneven p orbitals, which aren't counted, often outweigh it.", "The gradient at Au is less sure than the known error says. Those of linear gold(I) were 11 to 38% too small, and those of square-planar gold(III) up to 1.9 mm/s off, most of all where the measured one is near zero.", "At Sc1, Sc2, Zn1, Zn2, Zn3, Zn4 and Zn5, a coarser mesh of k-points may change the gradient by up to a quarter, or by 0.04 × 10²¹ V/m² where it is small.", "Where the asymmetry is near 1, Vzz's sign and axis say little."]}, "run_times": {"this_property": ["r²SCAN single point with electric field gradients (19 atoms, 704 k-points): 84 s on 4 vCPUs (Intel Xeon).", "r²SCAN single point with electric field gradients on a coarser k-mesh as a check (19 atoms, 400 k-points): 77 s on 4 vCPUs (Intel Xeon).", "r²SCAN single point (19 atoms, 400 k-points): 36 s on 16 vCPUs (AMD EPYC).", "Together these used 20 vCPU-minutes."]}}